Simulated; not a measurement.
{"material": "amorphous Sb₂₂Se₇₈", "nominal_atomic_percent": {"Sb": 22.0, "Se": 78.0}, "how_its_cells_were_made": "A learned potential (a NEP) made 4 melts of about 100 atoms. Molecular dynamics on the forces of r²SCAN+rVV10, by our DFT code at Γ and a low cutoff, cooled them from 1200 to 300 K at 14 K/ps, under 0.3 GPa. The same functional and build, without spin, then relaxed each glass's atoms and volume at 0 K. The load was chosen to bring six trial glasses near their measured densities when a learned potential cooled them. So fast a quench leaves more disorder than a real glass has, and keeps some of its melt's bonds. The composition may really crystallise or unmix.", "cell": "Number 3 of 4. One cell's values scatter about the glass's.", "atoms_in_the_cell": {"Sb": 22, "Se": 78}, "structure": {"method": "A quench on DFT's forces, last relaxed in r²SCAN+rVV10 by our DFT code.", "cubic_cell_side_angstrom": 14.674, "positions_angstrom": {"Sb": [[13.23, 5.59, 3.82], [12.11, 0.65, 12.9], [14.07, 0.6, 3.04], [1.82, 11.25, 6.87], [2.08, 5.64, 10.34], [4.98, 8.31, 14.23], [1.72, 8.56, 3.94], [8.59, 4.87, 4.3], [7.77, 10.6, 12.07], [9.01, 12.15, 1.37], [2.6, 5.55, 6.66], [7.29, 3.25, 9.39], [3.91, 11.26, 2.08], [4.01, 11.52, 11.41], [7.64, 10.57, 7.51], [2.59, 0.24, 0.04], [12.59, 12.73, 7.53], [4.06, 1.08, 9.6], [11.2, 1.85, 4.79], [5.67, 7.71, 6.4], [1.47, 7.33, 13.36], [13.06, 9.12, 1.69]], "Se": [[13.51, 12.22, 5.13], [9.02, 8.82, 6.14], [5.61, 1.4, 13.85], [5.01, 12.66, 8.03], [8.98, 1.09, 3.67], [13.93, 3.89, 7.02], [11.45, 1.58, 8.9], [14.67, 3.94, 12.31], [11.04, 7.26, 3.92], [3.96, 3.35, 6.43], [7.32, 2.58, 4.42], [1.11, 2.21, 4.14], [6.9, 6.51, 10.87], [11.92, 8.69, 7.48], [8.48, 5.24, 12.25], [1.77, 1.28, 10.87], [0.48, 11.6, 9.11], [0.55, 3.75, 0.1], [10.85, 13.19, 12.17], [4.84, 5.17, 1.66], [12.71, 5.22, 12.34], [14.09, 6.74, 1.64], [4.09, 1.68, 2.64], [2.76, 9.65, 13.82], [11.33, 3.88, 11.02], [5.89, 12.96, 10.22], [0.63, 13.66, 4.66], [9.58, 9.66, 10.49], [11.64, 6.57, 8.39], [13.74, 2.06, 8.51], [13.55, 9.09, 13.74], [8.31, 0.92, 9.96], [14.06, 11.37, 13.3], [10.81, 0.12, 7.14], [12.59, 8.51, 5.21], [3.37, 7.01, 1.25], [11.3, 13.36, 1.52], [0.09, 14.63, 0.64], [6.14, 1.89, 1.49], [13.82, 5.67, 8.56], [9.52, 11.51, 9.02], [11.96, 3.63, 2.48], [7.24, 8.71, 4.56], [1.88, 14.08, 12.28], [12.77, 12.0, 11.48], [4.98, 3.3, 10.56], [9.85, 4.53, 2.0], [6.94, 5.98, 1.12], [8.04, 7.1, 8.91], [0.98, 8.86, 6.47], [7.1, 4.45, 13.88], [5.7, 13.0, 2.88], [4.21, 6.34, 4.8], [14.66, 13.87, 8.54], [0.71, 7.77, 10.89], [7.05, 1.13, 7.92], [7.13, 5.67, 7.2], [6.0, 9.85, 1.44], [7.87, 12.61, 5.93], [4.56, 14.56, 4.17], [1.03, 4.22, 2.93], [3.7, 10.16, 4.42], [10.03, 12.34, 5.06], [5.6, 9.4, 11.25], [2.63, 2.86, 14.28], [6.62, 14.04, 13.31], [8.52, 8.76, 13.77], [5.11, 12.27, 13.69], [10.13, 10.31, 14.54], [3.52, 5.93, 12.45], [10.87, 0.76, 0.51], [10.21, 2.39, 12.48], [10.38, 3.96, 5.95], [4.01, 10.49, 8.09], [9.9, 10.74, 3.34], [3.71, 6.82, 8.64], [2.55, 1.88, 7.61], [0.47, 10.42, 2.57]]}}, "density": {"method": "The volume that r²SCAN+rVV10 gave in our DFT code, after its own quench.", "known_error": "It wasn't checked against measurements of glasses with Sb or Te.", "g_per_cm3": 4.64}, "thermal_conductivity": {"method": "Calculated by the harmonic theory of Allen and Feldman, in r²SCAN+rVV10 without spin, by our plane-wave PAW DFT code. That relaxed the cell's atoms again at its volume, to 0.003 eV/Å, and found its force constants by perturbation theory, at 300 eV and Γ. They were interpolated to 4×4×4 wavevectors, with the long-ranged forces of the Born charges. A mode's diffusivity sums its couplings to the others by the heat flux, and we gave that sum's delta function a Gaussian's standard deviation of 0.32 meV, which is four spacings of the lower half of the modes. The modes have Bose–Einstein statistics, and the structure is frozen at every temperature. Anharmonicity, the long free paths of sound waves, any electrons' heat and a film's interfaces are left out.", "known_error": "It usually reads low, and it failed its check on changes. For about 35 chalcogenide glasses and films at room temperature, it gave a median of about 0.75 of the measured value, and 0.6 to 1.15 for eight in ten. Most bulk selenides read about 0.7, as did Ge₂Sb₂Te₅, the best-measured film, while one laboratory's films and two Te-rich glasses mostly read high. It followed the changes among bulk Ge–Ga–Se glasses, but among like tellurides it did worse than assuming none. Other temperatures are unchecked, and many such glasses soften or crystallise below 600 K. Those checks were on cells that learned potentials had cooled, and none has tested cells that DFT cooled.", "cautions": ["Some of these results are doubtful; see the notes after them."], "at_300_k_w_per_m_k": 0.133, "along_x_y_and_z_at_300_k_w_per_m_k": [0.121, 0.134, 0.144], "by_temperature_w_per_m_k": {"100 K": 0.124, "150 K": 0.129, "200 K": 0.131, "250 K": 0.132, "300 K": 0.133, "400 K": 0.133, "500 K": 0.134, "600 K": 0.134}, "notes_on_the_results": {"cautions": ["In this cell, some interpolated modes away from Γ are imaginary, and are left out."]}}, "dielectric_response": {"method": "Perturbation theory in r²SCAN+rVV10 by our DFT code, on one shifted k-point, with the ions' part from the harmonic modes at Γ. One soft mode can dominate that part in a cell.", "known_error": "These weren't checked against measurements, and defect levels in a quenched cell's gap can inflate them. In 99 chalcogenide cells the electronic constant was a median 6% above that of a method in VASP, and the static one 9%.", "electronic_dielectric_constant": 8.34, "static_dielectric_constant": 13.4, "mean_born_charges_e": {"Sb": 2.55, "Se": -0.72}}, "run_times": ["r²SCAN+rVV10 relaxation, perturbation theory with a field and Allen–Feldman sums in our DFT code (100 atoms): 1,178 s on 16 vCPUs (Intel Xeon)."]}